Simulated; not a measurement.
{"formula": "Ti3CoPt2", "space_group": "P4/mmm", "property": "plasma frequency and Fermi velocity", "method": {"name": "r²SCAN", "program": "The DFT code and BoltzTraP2 26.3.1", "known_error": "In our tests on 28 metals, its plasma frequencies missed the measured ones by 13% in the median and were mostly too high, most of all in the magnets Fe and FeSn, at 1.7 and 2.6 times the measured."}, "notes": ["BoltzTraP2 interpolated the bands from 540 irreducible k-points. The sums over the Fermi surface are at 300 K, without spin–orbit coupling. The plasma frequency is Drude's, unscreened. All electrons are taken to have one mean free path λ, which isn't calculated. Correlations that make electrons heavier are left out.", "These are the figures of the magnetic order that is given, and can change much with that order.", "The remaining notes are on the crystal's structure and ground state.", "r²SCAN puts the magnetic metals Cr, Fe and Co too low in energy beside many of their compounds, so one that has been made can seem unstable, most of all where that element is among its competing phases.", "r²SCAN can give a metal moments that are too large, or that the real one lacks, and can choose the wrong order."], "caution": "The crystal's structure or ground state is in some doubt; see the notes after the results.", "structure": {"cell": {"a": 2.894, "c": 10.559}, "sites": [["Ti", "1a", 0, 0, 0], ["Ti", "2g", 0, 0, 0.3547], ["Co", "1d", 0.5, 0.5, 0.5], ["Pt", "2h", 0.5, 0.5, 0.183]], "relaxed_in": "r²SCAN", "starting_structure": "a calculated one from the Alexandria database"}, "values": {"plasma_frequency_eV": 3.49, "rms_fermi_velocity_1e5_m_per_s": 2.83, "resistivity_times_mean_free_path_1e-16_ohm_m2": 12.9, "lowest_plasma_frequency_eV": 2.13, "highest_plasma_frequency_eV": 4.0, "resistivity_times_mean_free_path_along_best_axis_1e-16_ohm_m2": 9.9, "resistivity_times_mean_free_path_along_worst_axis_1e-16_ohm_m2": 33.2, "spin_polarisation_of_current_percent": 18}, "ground_state": {"method": "r²SCAN", "program": "dft", "energy_above_hull_meV_per_atom": 55, "magnetic_order": "ferromagnetic", "kind_of_order_is_decided_in_this_method": false}, "notes_on_the_results": {"notes": ["The plasma frequency is 4.00 eV in the ab plane and 2.13 along c, with a root mean square of 3.49.", "The resistivity times λ is 9.90 × 10⁻¹⁶ Ω m² in the ab plane and 33.2 along c, with a harmonic mean of 12.9.", "The mean plasma frequency is 2.68 eV for the majority spin and 2.24 eV for the minority spin, which add in squares. In these sums the two spins have 0.57 and 0.29 states per eV and atom, with root-mean-square velocities of 2.67 and 3.10 × 10⁵ m/s. With one relaxation time, the current's spin polarisation is 18%, in favour of the majority spin.", "The remaining notes are on the crystal's structure and ground state.", "The magnetic order is undecided, since the lowest states are too close to rank with confidence."]}, "run_times": {"this_property": ["r²SCAN single point with band energies, 5 runs (6 atoms, 1,152 k-points, spin-polarised): from 16 s (bands at 90 k-points) to 30 s (bands at 540 k-points) on 16 vCPUs (AMD EPYC), summing to 1.9 min.", "BoltzTraP2, band interpolation and Boltzmann transport, 3 runs (6 atoms, 14 bands): from 7 s (90 irreducible k-points) to 9 s (540 irreducible k-points) on 4 vCPUs (AMD EPYC), summing to 23 s.", "Together these used 31 vCPU-minutes."]}}